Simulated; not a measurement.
{"formula": "Cu2Fe3Nb(PO4)6", "space_group": "P1", "property": "relaxed structure and formation energy", "method": {"name": "r²SCAN+U (U = 3 eV on Cu and 2.5 eV on Fe)", "program": "dft", "known_error": "On oxides, oxysalts and halides of mono- and divalent Cu in our tests, each left out of the fit of its elements' energies, it missed measured formation enthalpies by 0.02 eV per atom on average. Its competing phases and elements may have used any of our builds. Put on one zero, their energies agreed within 0.13 meV per atom in nine of ten, but about one magnetic run in fifty ended in another state."}, "notes": ["A learned potential took the relaxation's first steps, and DFT finished it. No distortion of lower symmetry was looked for, except any that an order of spins or orbitals brings, so the crystal may be unstable against one.", "The hull is built from a list of measured and predicted phases of these elements, in the same method. Most of those were relaxed by a learned potential and then loosely by DFT, which in a few left the potential's cell as it was.", "The energies of the metals with a U, and of O₂, F₂ and Cl₂, each have a shift that is fitted to measured formation enthalpies.", "A label such as Cu1 counts that element's sites, in the structure's order.", "In our tests on ten oxides and oxychlorides of divalent Cu, the gap in r²SCAN with a U missed measured ones by 0.4 eV on average, and was from 1.0 too narrow to 0.4 too wide.", "r²SCAN+U can choose the wrong magnetic order, or give one to a crystal that really has none.", "Where Cu is beyond divalent, the gap and the moments can be false: r²SCAN with a U gave both to LaCuO₃, whose films are paramagnetic metals (Wang et al., arXiv:2504.07369, 2025).", "With a U, an order of the d orbitals can distort a crystal far more than it really does."], "caution": "Some of these results are doubtful; see the notes after them.", "structure": {"cell": {"a": 8.345, "b": 8.363, "c": 8.603, "alpha": 118.16, "beta": 92.19, "gamma": 118.26}, "sites": [["Cu", "1a", 0, 0, 0], ["Cu", "1a", 0.4913, 0.9805, 0.4847], ["Fe", "1a", 0.3524, 0.2696, 0.6357], ["Fe", "1a", 0.6343, 0.6912, 0.3359], ["Fe", "1a", 0.8497, 0.2736, 0.1362], ["Nb", "1a", 0.1345, 0.6926, 0.8382], ["P", "1a", 0.0377, 0.7755, 0.2388], ["P", "1a", 0.2524, 0.5004, 0.4479], ["P", "1a", 0.4405, 0.199, 0.9547], ["P", "1a", 0.558, 0.7694, 0.0222], ["P", "1a", 0.7312, 0.4487, 0.5112], ["P", "1a", 0.9471, 0.1759, 0.7332], ["O", "1a", 0.0069, 0.4142, 0.8043], ["O", "1a", 0.0589, 0.8159, 0.0754], ["O", "1a", 0.0948, 0.3227, 0.2573], ["O", "1a", 0.104, 0.1527, 0.6682], ["O", "1a", 0.1785, 0.6128, 0.6027], ["O", "1a", 0.2325, 0.0091, 0.9263], ["O", "1a", 0.2339, 0.944, 0.399], ["O", "1a", 0.3234, 0.3973, 0.5092], ["O", "1a", 0.3866, 0.7807, 0.9564], ["O", "1a", 0.411, 0.6896, 0.4398], ["O", "1a", 0.4319, 0.1579, 0.7613], ["O", "1a", 0.4612, 0.4068, 0.1019], ["O", "1a", 0.5225, 0.5549, 0.872], ["O", "1a", 0.5537, 0.8062, 0.2123], ["O", "1a", 0.5726, 0.2723, 0.5333], ["O", "1a", 0.5933, 0.1722, 0.0155], ["O", "1a", 0.6707, 0.5698, 0.4659], ["O", "1a", 0.7519, 0.0216, 0.5753], ["O", "1a", 0.7536, 0.9538, 0.0444], ["O", "1a", 0.8095, 0.3405, 0.3726], ["O", "1a", 0.8791, 0.8034, 0.2954], ["O", "1a", 0.8901, 0.6263, 0.7104], ["O", "1a", 0.9341, 0.1483, 0.8976], ["O", "1a", 0.991, 0.549, 0.1627]], "relaxed_in": "r²SCAN+U (U = 3 eV on Cu and 2.5 eV on Fe)", "before_relaxation": {"source": "a calculated one from the Materials Project", "space_group": "R3", "cell": {"a": 8.677, "c": 21.16}, "sites": [["Cu", "3a", 0, 0, 0], ["Cu", "3a", 0, 0, 0.4944], ["Fe", "3a", 0, 0, 0.1394], ["Fe", "3a", 0, 0, 0.3499], ["Fe", "3a", 0, 0, 0.6387], ["Nb", "3a", 0, 0, 0.8521], ["P", "9b", 0.0071, 0.2933, 0.244], ["P", "9b", 0.0364, 0.6671, 0.4087], ["O", "9b", 0.0011, 0.8053, 0.6837], ["O", "9b", 0.002, 0.1954, 0.1836], ["O", "9b", 0.0015, 0.811, 0.8022], ["O", "9b", 0.0185, 0.1873, 0.9142], ["O", "9b", 0.0228, 0.837, 0.417], ["O", "9b", 0.139, 0.4713, 0.9709], ["O", "9b", 0.169, 0.6861, 0.7394], ["O", "9b", 0.1711, 0.4831, 0.2387]]}}, "values": {"formation_energy_eV_per_atom": -2.192, "energy_above_hull_meV_per_atom": 41, "band_gap_eV": 1.37, "gap_is_direct": false, "least_direct_gap_eV": 1.45, "density_g_per_cm3": 3.62, "volume_Å3_per_atom": 12.2, "magnetic_order": "ferrimagnetic", "kind_of_order_is_decided_in_this_method": true, "net_moment_μB_per_formula_unit": 5.0, "dimensions_of_bonding": 3, "is_polar": true, "nearest_neighbours_Å": {"P–O": 1.5, "Nb–O": 1.9, "Fe–O": 1.91, "Cu–O": 1.99}, "neighbours": {"Cu1": "6 O (5 at 1.99 to 2.24 and 1 at 2.56 Å)", "Cu2": "6 O at 2.01 to 2.36 Å", "Fe1, Fe2 and Fe3": "6 O at 1.91 to 2.18 Å [FeO₆ octahedron, uneven bonds, angles 72 to 105°]", "Nb": "6 O at 1.90 to 2.09 Å [NbO₆ octahedron, angles 74 to 99°]", "P1, P2, P3, P4, P5 and P6": "4 O at 1.50 to 1.61 Å", "O1, O5 and O9": "1 P at 1.57 to 1.58 Å and 1 Nb at 1.90 to 1.92 Å (P–O–Nb 152 to 161°)", "O2 and O6": "1 P at 1.59 to 1.61 Å, 1 Nb at 2.06 to 2.09 Å and 1 Cu at 2.04 to 2.16 Å", "O3, O7, O10, O15, O18 and O23": "1 P at 1.52 to 1.55 Å, 1 Fe at 2.02 to 2.18 Å and 1 Cu at 2.01 to 2.24 Å", "O4, O8, O12, O13, O16, O17, O20, O21 and O24": "1 P at 1.50 to 1.51 Å and 1 Fe at 1.91 to 1.96 Å (P–O–Fe 144 to 160°)", "O11 and O14": "1 P at 1.52 Å, 1 Fe at 1.99 to 2.01 Å (P–O–Fe 127 to 130°) and 1 Cu at 2.34 to 2.36 Å", "O19": "1 P at 1.55 Å, 1 Cu at 1.99 Å and 1 Fe at 2.09 Å", "O22": "1 P at 1.57 Å, 1 Nb at 1.96 Å (P–O–Nb 136°) and 1 Cu at 2.56 Å"}, "shortest_distances_of_other_pairs_Å": {"Cu–Fe": 2.91, "Cu–Nb": 3.05}, "lowest_mixture_of_other_formulas": [{"formula": "Cu3Fe4(PO4)6", "space_group": "P-1", "share_of_atoms": 0.685, "formation_energy_eV_per_atom": -2.05, "structure_is_from": "OQMD"}, {"formula": "FeNb3(PO4)6", "space_group": "R3", "share_of_atoms": 0.315, "formation_energy_eV_per_atom": -2.632, "structure_is_from": "the Materials Project"}], "energy_above_that_mixture_meV_per_atom": 41}, "notes_on_the_results": {"notes": ["The crystal's relaxation began in space group R3 with 36 atoms in the primitive cell, and didn't keep that symmetry.", "Through its 6 O, Cu1 shares faces with 1 Fe and 1 Nb, and corners with 6 P. Through its 6 O, Cu2 shares faces with 2 Fe, and corners with 6 P. Through its 6 O, each Fe shares a face with 1 Cu, and corners with 6 P. Through its 6 O, Nb shares a face with 1 Cu, and corners with 6 P. Through its 4 O, each P shares corners with 2 Cu, 3 Fe and 1 Nb.", "The formation energy is relative to Cu's fitted energy, Fe's fitted energy, bcc Nb, black P (measured enthalpies usually start from red P or else from white P, which lies higher) and O₂'s fitted energy.", "No other structure of this formula was found to lie lower.", "Occupations of the d shells' natural orbitals, out of 1 for each spin, with U = 3 eV on Cu and 2.5 eV on Fe: Cu1, majority 1.00 × 3, 0.99 × 2 and minority 1.00 × 3, 0.99, 0.26; Cu2, majority 1.00 × 2, 0.99 × 3 and minority 1.00 × 3, 0.99, 0.25; Fe3, majority 1.00, 0.99 × 4 and minority 0.22, 0.21, 0.11, 0.10, 0.08; Fe2, majority 1.00, 0.99 × 4 and minority 0.22, 0.20, 0.10 × 2, 0.07. Other sites are left out.", "The electrons with a U may settle in several states, and this is the lowest that a search found in this cell. The orbitals with a U have less symmetry than the starting structure, and the atoms were free to follow.", "The band gap runs from the top of the valence bands at the zone-boundary point k = (0, 0.5, 0) in the majority spin to the bottom of the conduction bands at the zone-boundary point k = (0.5, −0.5, 0) in the other. The least direct gap within one spin lies at the zone-boundary point k = (0.5, −0.5, 0). Here k is in the reciprocal axes of the conventional cell."]}, "run_times": {"relaxation_and_ground_state": ["The learned potential PET-OMat, first guess at the structure, which DFT may not use (36 atoms): 11 s on 4 vCPUs (AMD EPYC).", "r²SCAN+U single point (36 atoms, 3×3×3 k-mesh, spin-polarised): 56 s on 16 vCPUs (AMD EPYC).", "r²SCAN+U search for the lowest filling of the orbitals, 3 runs (36 atoms, spin-polarised, light settings): from 49 s (8 k-points) to 21 min (9 k-points) on 4 vCPUs (AMD EPYC), summing to 26 min.", "r²SCAN+U single point, 82 runs: from 20 s (36 atoms, 3×3×3 k-mesh, light settings) to 4.8 min (72 atoms, 72 k-points, spin-polarised) on 16 vCPUs (AMD EPYC), summing to 63 min.", "r²SCAN+U relaxation, 2 runs (36 atoms, spin-polarised): 69 s (3×3×3 k-mesh, 7 steps) and 2.3 min (50 k-points, 8 steps) on 16 vCPUs (AMD EPYC).", "r²SCAN+U single point with band energies, 3 runs (36 atoms, 144 k-points, spin-polarised): from 2.2 min (bands at 15 k-points) to 3.5 min (bands at 121 k-points) on 16 vCPUs (AMD EPYC), summing to 8.5 min.", "Together these used 22 vCPU-hours."]}}